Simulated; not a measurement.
{"formula": "HfRhIrZn", "space_group": "F-43m", "property": "electron–phonon coupling and superconductivity", "method": {"name": "Harmonic phonons and their coupling to the electrons by linear response in PBEsol, with spin–orbit coupling, and then the isotropic Eliashberg equations, with an assumed μ* of 0.13, the conventional value (arXiv:cond-mat/9604124), which we take at the phonons' root mean square energy", "program": "dft", "known_error": "In our tests on 11 heavy superconductors it gave 0.4 to 3.4 times the measured transition temperatures, and typically 0.8 times."}, "notes": ["The mesh of phonons stands for a supercell 13 Å wide. The electrons' smearing of 0.4 eV, with which the phonons were calculated, can hide a weak charge-density wave. For the sums over the Fermi surface, the phonons and their coupling were interpolated onto a much denser mesh.", "A transition temperature of zero means that none was found down to 0.1 K.", "It's in PBEsol since we don't run r²SCAN's linear response with spin–orbit coupling."], "caution": "Some of these results are doubtful; see the notes after them.", "values": {"electron_phonon_coupling_lambda": 0.07, "lambda_by_the_element_that_moves": {"Hf": 0.02, "Rh": 0.01, "Ir": 0.02, "Zn": 0.01}, "three_lowest_branches_share_of_lambda_percent": 57, "most_strongly_coupled_share_of_the_zone_that_gives_half_of_lambda_percent": 27, "superconducting_temperature_K": 0.0, "superconducting_temperature_at_other_mu_star_K": {"0.10": 0, "0.16": 0}, "superconducting_temperature_anisotropic_K": 0.0, "sommerfeld_coefficient_with_phonon_enhancement_mJ_per_K2_per_mol_of_formula_units": 1.0, "states_of_both_spins_at_fermi_level_per_eV_per_atom": 0.1, "plasma_energy_eV": 2.6, "root_mean_square_fermi_speed_1e6_m_per_s": 0.62, "coupling_weighted_logarithmic_mean_phonon_energy_meV": 13, "coupling_weighted_root_mean_square_phonon_energy_meV": 16, "lambda_times_mean_square_phonon_energy_meV2": 17, "phonon_energy_below_which_half_of_lambda_lies_meV": 14, "highest_phonon_energy_meV": 26}, "structure": {"cell": {"a": 6.251}, "sites": [["Hf", "4a", 0, 0, 0], ["Rh", "4c", 0.25, 0.25, 0.25], ["Ir", "4d", 0.75, 0.75, 0.75], ["Zn", "4b", 0.5, 0.5, 0.5]], "relaxed_in": "r²SCAN", "starting_structure": "a calculated one from the Alexandria database"}, "ground_state": {"method": "r²SCAN", "program": "dft", "energy_above_hull_meV_per_atom": 0, "magnetic_order": "none"}, "notes_on_the_results": {"notes": ["The values aren't for the structure given, but for the one to which it relaxes again in PBEsol without spin–orbit coupling, where its volume is 1.4% smaller.", "The density of states is averaged over much less than 0.1 eV, and a mean over that range differs from it.", "With an eighth of the points on the mesh for the Fermi surface, λ comes out within 1%. The full mesh's density of states is within 3% of the converged one. The phonons' own mesh wasn't refined. The phonons were calculated directly at none of the wavevectors that would double the primitive cell, so an instability there could be missed."]}, "run_times": {"this_property": ["PBEsol single point (4 atoms, 5×5×5 k-mesh): 4 s on 4 vCPUs (Intel Xeon).", "PBEsol relaxation, 2 runs (4 atoms, 4 steps): 9 s (9×9×9 k-mesh) and 15 s (15×15×15 k-mesh) on 4 vCPUs (Intel Xeon).", "PBEsol+SOC DFPT electron–phonon coupling with its ground state, Boltzmann resistivity and Eliashberg equations (4 atoms, 9×9×9 k-mesh, 3×3×3 q-mesh, 22×22×22 fine k- and q-mesh): 19 min on 60 vCPUs (AMD EPYC).", "Together these used 19 vCPU-hours."]}}